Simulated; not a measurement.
{"molecule": "CF3CF2CHF2", "what": "The cross section and rate for the ionisation of 1,1,1,2,2,3,3-heptafluoropropane by electrons, with its polarisability, in the gas", "formula": "C3HF7", "smiles": "FC(F)C(F)(F)C(F)(F)F", "about": "Each species is calculated as one molecule in vacuum, in its lowest form found. Molecules are chosen to fill series, and some have never been made.", "series": ["The ions of fluoropropanes, in the gas"], "method": {"structure": "The lowest form found of the neutral, a singlet, from starts that the learned potential OrbMol-v2 proposed. It was relaxed in ωB97X-D3(BJ), in PySCF.", "cross_section": "The binary-encounter-Bethe (BEB) model of Kim and Rudd (Phys. Rev. A 50, 3954), a formula with no fitted constant, on the binding and kinetic energies of Hartree–Fock orbitals from PySCF 2.15.1. Those are in def2-TZVP. The level with the largest share (99%) of the orbital that ωB97X-D3(BJ)'s ion lacks is moved to ωB97M-V's vertical ionisation energy, as is any that lies above that, and the others keep Hartree–Fock's energies, which are often too deep. The rates depend strongly on those levels, so they're rougher than the peak. It's the total over all the ions that a collision gives, but leaves out excitation followed by autoionisation. Orbitals of like energies are listed together.", "on_G₀W₀'s_levels": "The same sum, on ωB97X-D3(BJ)'s orbitals in that basis, with their binding energies from PySCF's G₀W₀ (density-fitted, by analytic continuation), and with no level moved. Each estimates a band of the photoelectron spectrum, without spin–orbit coupling, though beyond about 20 eV a real band often breaks up into satellites. Levels that DFT puts deeper than 40 eV only keep DFT's energies, and are marked so. A level's make-up is Löwdin's, in the free atoms' orbitals.", "dipole_and_polarisability": "ωB97M-V without its VV10 term, in PySCF, with all electrons in x2c-TZVPPall and diffuse functions. The polarisability is the electronic part alone, from the dipole in small static fields."}, "checks_against_measurements": ["On 13 measured peak cross sections of main-group molecules (etchants, CO2 and halides of Si, Ga, Ge and Sn), BEB on Hartree–Fock's levels is off by a mean of 1.54 Å² (20.6%), and it misses the limits that were set beforehand (20% in values, 50% in their differences, and 85% of those with the right sign). Its mean signed error is -9.8%, and its largest is 3.71 Å². Its differences between related molecules are 38% off, and 10 of the 11 that are clearly not zero have the right sign. On those 13, BEB on G₀W₀'s levels is off by 22.7%, and misses the limits too. On 7 more (alcohols, oxides of nitrogen and C2H2), which are too few to judge, the two are off by 12.5% and 20.6%, or 16.1% and 19.5% with a rough value for SiMe4.", "The rates, and the cross sections away from the peak, aren't checked.", "On 240 measured photoelectron bands up to 20 eV, of 50 small closed-shell molecules with no metal (matched in order), G₀W₀ is off by a mean of 0.24 eV (1.6%) and at most 1.0 eV, which passes the limit of 3% that was set beforehand. On 58 measured first bands of closed shells, many with heavy atoms, G₀W₀ is off by a mean of 0.15 eV (1.3%) and at most 0.5 eV, which passes the limit of 3% that was set beforehand. Radicals' aren't checked.", "On 16 measured polarisabilities (of hydrides, halides, three metallocenes and OsO4), ωB97M-V is off by a mean of 0.31 Å³ (3.6%), which passes the limit of 6% that was set beforehand, as do its trends. Its mean signed error is -2.2%, and its largest is 0.93 Å³. Its differences between related molecules are 11% off, and 23 of the 23 that are clearly not zero have the right sign."], "doubts": ["Some of these results are doubtful; see the notes after them."], "vertical_ionisation_energy_eV": {"ωB97M-V": 12.9, "PBE0-D3(BJ)": 12.61, "r²SCAN-D4": 12.07, "B2GP-PLYP-D3(BJ)": 13.02}, "Hartree–Fock_orbitals_[binding_eV,kinetic_eV,electrons]": [[15.0, 71.8, 2, "moved to the ionisation energy"], [16.7, 74.1, 2], [17.8, 80.3, 2], [18.3, 93.5, 4], [18.9, 92.2, 6], [19.2, 88.7, 2], [19.7, 87.1, 4], [20.3, 84.5, 6], [21.6, 76.2, 4], [22.7, 69.4, 4], [23.6, 73.8, 4], [24.1, 63.1, 2], [25.7, 75.5, 2], [27.8, 69.3, 2], [30.5, 62.6, 2], [45.1, 105.4, 6], [45.9, 100.7, 4], [46.9, 93.8, 2], [48.2, 90.1, 2], [312.8, 436.3, 6], [717.4, 1013.4, 14]], "BEB_cross_section_Å²": {"15 eV": 0.0913, "20 eV": 0.543, "30 eV": 3.39, "50 eV": 7.39, "70 eV": 9.34, "100 eV": 10.4, "200 eV": 10.0, "500 eV": 6.81, "1000 eV": 4.4}, "its_peak": {"eV": 126, "Å²": 10.6}, "BEB_rate_coefficient_for_Maxwellian_electrons_m³_per_s": {"kT = 2 eV": {"value": 1.5e-17, "with_the_methods'_highest_and_lowest_ionisation_energies": [1.4e-17, 2.2e-17]}, "kT = 3 eV": {"value": 2.5e-16, "with_the_methods'_highest_and_lowest_ionisation_energies": [2.4e-16, 3.1e-16]}, "kT = 5 eV": {"value": 3.4e-15, "with_the_methods'_highest_and_lowest_ionisation_energies": [3.3e-15, 3.7e-15]}, "kT = 10 eV": {"value": 3.3e-14, "with_the_methods'_highest_and_lowest_ionisation_energies": [3.3e-14, 3.4e-14]}}, "on_G₀W₀'s_levels": {"G₀W₀_levels_[binding_eV,kinetic_eV,electrons,make-up]": [[13.4, 77.7, 2, "62% F 2p, 27% C 2p"], [15.0, 79.7, 2, "71% F 2p"], [16.0, 92.1, 6, "95% F 2p"], [16.2, 94.9, 2, "99% F 2p"], [16.6, 91.3, 6, "99% F 2p"], [17.2, 87.3, 4, "97% F 2p"], [17.9, 84.4, 6, "97% F 2p"], [19.7, 75.9, 4, "74% F 2p"], [20.5, 70.0, 4, "66% F 2p, 24% C 2p"], [21.4, 74.9, 4, "70% F 2p"], [21.7, 61.0, 2, "53% F 2p, 36% C 2p"], [23.2, 78.7, 2, "59% F 2p"], [24.8, 71.2, 2, "37% F 2p, 22% C 2s"], [26.9, 64.8, 2, "33% C 2s, 25% C 2p"], [39.0, 105.9, 6, "82% F 2s"], [39.9, 100.2, 4, "76% F 2s"], [40.6, 88.1, 2, "67% F 2s, 23% C 2s", "DFT's"], [40.7, 92.1, 2, "70% F 2s"], [286.1, 435.8, 6, "99% C 1s", "DFT's"], [675.4, 1012.8, 14, "100% F 1s", "DFT's"]], "BEB_cross_section_Å²": {"15 eV": 0.0579, "20 eV": 1.18, "30 eV": 4.88, "50 eV": 9.41, "70 eV": 11.5, "100 eV": 12.5, "200 eV": 11.7, "500 eV": 7.87, "1000 eV": 5.04}, "its_peak": {"eV": 118, "Å²": 12.6}, "BEB_rate_coefficient_for_Maxwellian_electrons_m³_per_s": {"kT = 2 eV": 2.2e-17, "kT = 3 eV": 4.1e-16, "kT = 5 eV": 5.2e-15, "kT = 10 eV": 4.6e-14}, "agreement": "Its first level, at 13.44 eV, is 4% above ωB97M-V's vertical ionisation energy. Its peak is 19% above that on Hartree–Fock's levels, and its rate at kT = 3 eV is 63% above theirs."}, "in_ωB97M-V": {"dipole_moment_D": 1.45, "mean_polarisability_Å³": 6.68}, "atoms_in_ωB97X-D3(BJ)_Å": "F 0.000 0.000 0.000; C 0.224 -0.892 -0.989; F 1.216 -1.723 -0.606; C -1.044 -1.737 -1.225; F -0.780 -2.593 -2.236; F -1.347 -2.442 -0.122; C -2.288 -0.903 -1.631; F -2.715 -0.153 -0.620; F -3.273 -1.711 -2.013; F -1.967 -0.101 -2.657; H 0.523 -0.363 -1.898", "notes_on_the_results": {"doubts": ["ωB97M-V probably spreads the hole over the fluorines too widely. For 112 smaller fluorides where r²SCAN is similarly low, its vertical ionisation energy was a median 0.31 eV (2%) below CCSD(T)'s, and mostly 0.1 to 0.5 eV."]}, "run_times": ["ωB97X-D3(BJ) relaxations of a neutral species, with its vibrations, and its single points in four functionals and with spin–orbit coupling, and its ions at that structure, its Hartree–Fock orbitals and its dipole in small fields, in PySCF (11 atoms): 665 s on 8 vCPUs (AMD EPYC).", "ωB97X-D3(BJ) single points of a neutral and its cation, with the neutral's Hartree–Fock orbitals and G0W0 levels, in PySCF (11 atoms): 86 s on 8 vCPUs (Intel Xeon)."]}